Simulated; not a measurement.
{"series": "Guests put into the same voids of amorphous W₂C, in which only the guest changes", "guest": "Be", "host": "amorphous W₂C", "what": "One extra Be atom, put in turn into each cell's roomiest void and the roomiest that lies 4.5 Å or more from that, and the lowest way that was found out of the place in which it comes to rest. That can be the site of a host atom, which it has pushed away. These are single hops, often uphill or with neighbours moving too, and not a path across the film.", "method": "Plane-wave PAW DFT in our DFT code, in neutral cells at the host's own lattice, with a Gaussian smearing of 0.1 eV and no vibrational terms. r²SCAN relaxed the atoms to about 0.025 eV/Å, and ran climbing-image elastic bands to 0.06, at the one k-point (¼, ¼, ¼) and without the program's default test that a top has only one unstable direction. Its energies are single points with a search for lower electronic states, on a shifted 2×2×2 mesh, with a smooth cutoff centred on 510 eV, and are extrapolated to no smearing. PBEsol and RPBE have the same structures, scaled to the host's volume in that functional, with no relaxation or search of their own, so a very low barrier can come out negative. They start from r²SCAN's state, or for a foreign guest from V to Ni afresh, with a moment on it.", "search": "The learned potential PET-MAD-S 1.6 let the guest fall, up to six times, to any lower state that it found within 2 Å or behind a barrier under 0.3 eV. It then pulled it in up to 16 directions until it rested in a well 2 Å or more away, and relaxed up to six of those paths. r²SCAN ran up to four of the lowest. From r²SCAN's start, another learned potential then made bands to up to 32 points around the guest, and r²SCAN ran up to three of the lowest. Where r²SCAN met a lower start, both searches proposed again from there, for up to six rounds in all. r²SCAN's lowest band from the last start that moves the guest 1.8 Å or more is given, with any that ends in a well preferred.", "definitions": "The solution energy is the cell's with the guest, less the host's and that of an atom of the guest's element. Where the host relaxed to a lower state once the guest was taken out, that state is the reference (host_settled_by_eV). The barrier is the path's top over its start, and the top over the element is the sum of those two. Any settling of the glass along the path counts in its top and end. An element's reference is its crystal, relaxed in each functional: hexagonal close-packed Be. A rate is (kT/h) exp(−barrier/kT), with that prefactor assumed, for a guest that is already at the start. It ignores the hop back, and so is no rate of diffusion. Neighbours lie within 0.45 Å of the sum of the two covalent radii. Charges and volumes are Bader's, and are null where the program warned of unstable basins at or beside the guest, and for Be, whose charges proved erratic. Moments are Hirshfeld's, and in a host that is otherwise no magnet a small one on the cell alone may be an artefact. atoms_near lists those within 3.6 Å of the guest, by their x, y and z from it in Å. band is at the one k-point, and gives each image's distance of the guest from its start in Å, and its energy in eV. Of the other bands, an unfinished one was usually stopped as too high, so its top is no saddle, and one to no well ends under 0.05 eV below its top. band's_warnings are the program's own codes. estimated_change_at_a_relaxed_volume_eV comes from the pressures and the bulk modulus, and isn't included in any value.", "lab_check": "This missed its check. It rests on three loose measurements of Cu's activation energy, with a mark of 25% on average. The last probably includes the energy of solution, and our mean top over the element is 58% under it. We found no value that we could use for amorphous Ta–N, Ta–Si–N, Ti–Si–N, W–N or a carbide. In 32 scored cases in metallic glasses the same barrier was on average 53% off, and too low in all. So these single hops' barriers and rates shouldn't be taken for those of long-range diffusion. No solution energy was checked.", "known_errors": "Sites differ, so in nitrides and carbides a case's mean solution energy has a standard error of about 0.24 eV (34% of its typical size), and its mean barrier one of 0.23 eV (18%). In other hosts those are 0.16 eV (26%) and 0.18 eV (16%). A missed path leaves a barrier too high, and a missed site leaves a solution energy too high and usually its barrier too low. A settling of the glass that no run exposed counts as binding, and leaves a solution energy too low. The later rounds of the search lowered the first round's top by over 0.1 eV in 161 of 791 voids. In 5% of hops the motion across the top is chiefly the host's, so the barrier of the guest's own step may differ. In 15 cases, a search twice as hard from another seed moved 90 solution energies by a mean of 0.24 eV (31% of their mean size): 22 down and 14 up by over 0.1 eV, and at worst by 2.0. It moved 88 barriers by a mean of 0.29 eV (22% of their mean size): 22 down and 24 up by over 0.1 eV, and at worst by 2.5. It moved those 15 cases' mean barriers by a mean of 0.16 eV (12% of their mean size). Going from the one k-point to the mesh moved 1309 barriers of voids and vacancies by a mean of 0.05 eV (5% of their mean size), and a 3×3×3 mesh then moved 16 voids' barriers by a mean of 0.02 eV (1% of their mean size). VASP's r²SCAN, on the same structures, differed from 23 barriers by a mean of 0.005 eV (0.5% of their mean size). The test of a top's order left 13 voids' barriers unchanged, 12 of them in metallic glasses. Three more, in trial cells of nitrides, gave no comparison, as the repeat found a lower start. No larger cell was tried.", "the_host": {"cells": "3 periodic cells with no surface, chosen from four or five for a low energy and no strong Bragg peak, though so small a cell can be partly ordered or demixed. Learned potentials quenched them from the melt (NEP89, under 1 GPa, at about 200 and 800 K/ps). The learned PET-MAD-S 1.6 annealed each briefly and kept whichever of 510 or more local disturbances, swaps of unlike atoms among them, lowered it, and r²SCAN relaxed it to about zero stress. Such a glass can still settle further, and a deposited film can be more porous, less pure or crystalline.", "atoms_in_a_cell": {"C": 36, "W": 72}, "in_r²SCAN_without_spin": {"density_g_cm3": 16.52, "one_cell's_rough_bulk_modulus_GPa": 310, "states_at_the_Fermi_level_per_eV_and_atom": 0.44, "mean_Bader_charges_e": {"C": -1.6, "W": 0.8}}}, "over_the_voids": {"solution_energy_eV": {"count": 6, "mean": {"r²SCAN": -0.29, "PBEsol": -0.46, "RPBE": -0.31}, "r²SCAN's_range": [-0.69, 0.12], "r²SCAN's_standard_error": 0.14, "methods'_agreement_beyond_0.05_eV": {"on_each_member's_sign": {"agree": 4, "disagree": 1, "too_close_to_tell": 1}, "on_each_pair's_order": {"agree": 14, "disagree": 0, "too_close_to_tell": 1}}}, "barrier_eV": {"count": 6, "mean": {"r²SCAN": 1.48, "PBEsol": 1.54, "RPBE": 1.42}, "r²SCAN's_range": [0.67, 2.31], "r²SCAN's_standard_error": 0.26, "methods'_agreement_beyond_0.05_eV": {"on_each_member's_sign": {"agree": 6, "disagree": 0}, "on_each_pair's_order": {"agree": 14, "disagree": 1}}}, "top_over_the_element_eV": {"count": 6, "mean": {"r²SCAN": 1.19, "PBEsol": 1.09, "RPBE": 1.11}, "r²SCAN's_range": [0.4, 1.96], "r²SCAN's_standard_error": 0.25, "methods'_agreement_beyond_0.05_eV": {"on_each_member's_sign": {"agree": 6, "disagree": 0}, "on_each_pair's_order": {"agree": 13, "disagree": 0, "too_close_to_tell": 2}}}}, "voids": [{"cell": 1, "doubts": ["Some of these results are doubtful; see the notes after them."], "solution_energy_eV": {"r²SCAN": 0.02, "PBEsol": -0.13, "RPBE": 0.0}, "barrier_eV": {"r²SCAN": 1.1, "PBEsol": 1.09, "RPBE": 1.05}, "top_over_the_element_eV": {"r²SCAN": 1.12, "PBEsol": 0.96, "RPBE": 1.05}, "end_over_start_eV": {"r²SCAN": 0.38, "PBEsol": 0.52, "RPBE": 0.41}, "log10_of_the_hop's_rate_per_s": {"100 °C": {"r²SCAN": -1.9, "PBEsol": -1.8, "RPBE": -1.2, "spread": 0.7}, "400 °C": {"r²SCAN": 4.9, "PBEsol": 5.0, "RPBE": 5.3, "spread": 0.4}}, "host_settled_by_eV": {"r²SCAN": 0.6}, "in_r²SCAN": {"start's_distance_from_the_void_Å": 0.8, "at_the_start": {"neighbours": {"C": {"count": 1, "shortest_Å": 1.75, "mean_Å": 1.75}, "W": {"count": 8, "shortest_Å": 2.3, "mean_Å": 2.56}}, "charge_e": null, "moment_μB": 0.0, "atoms_near": "C 1.53 -0.83 0.23; W -0.97 0.34 -2.05; W 1.88 1.03 1.11; W 0.45 -1.33 1.97; W 0.44 -2.30 -0.84; W -1.68 1.95 0.24; W -2.28 -1.33 0.26; C 0.57 2.56 0.54; W 2.10 -0.23 -1.68; C -2.66 0.39 -0.78; W 0.83 2.34 -1.49; C 1.07 0.56 2.93; W -2.00 -0.02 2.50; C -1.43 -2.18 2.28; C -1.47 -3.12 -0.67; W -0.02 2.47 2.54"}, "host_atoms_displaced_over_1_Å_at_the_start": {}, "rise_in_the_cell's_pressure_on_insertion_GPa": 0.85, "estimated_change_at_a_relaxed_volume_eV": {"solution_energy": -0.01, "barrier": 0.0}, "at_the_top": {"neighbours": {"C": {"count": 2, "shortest_Å": 1.88, "mean_Å": 1.95}, "W": {"count": 7, "shortest_Å": 2.35, "mean_Å": 2.53}}, "charge_e": null, "moment_μB": 0.0, "atoms_near": "C -1.70 0.61 -0.53; C 1.92 -0.64 0.00; W -0.33 0.52 -2.27; W 0.95 -1.18 1.80; W -1.72 0.10 1.81; W 0.91 -2.12 -1.04; W -1.06 2.37 0.09; W -2.29 -1.25 -0.61; W 2.32 1.20 0.83; C 1.14 2.81 0.31; C -0.93 -1.99 2.17; C 1.58 0.72 2.69; W 2.65 -0.08 -1.88; C -0.98 -3.02 -0.88; W 1.40 2.52 -1.72; C -1.50 2.20 2.14"}, "moving_most_across_the_top": "W, 2.7 Å from the guest", "at_the_end": {"neighbours": {"C": {"count": 3, "shortest_Å": 1.78, "mean_Å": 1.79}, "W": {"count": 5, "shortest_Å": 2.36, "mean_Å": 2.43}}, "charge_e": null, "moment_μB": 0.0}, "jump_Å": 2.23, "neighbours_left_behind": 6, "other_atoms_that_moved_over_1_Å": ["C 1.5", "W 1.3"], "band": [[0.0, 0.0], [0.3, 0.19], [0.6, 0.72], [0.6, 1.07], [0.2, 0.8], [0.1, 0.65], [0.9, 1.03], [1.6, 0.64], [2.2, 0.38]], "other_bands'_tops_eV": ["1.07", "1.89", "1.88 (unfinished)", "2.07 (unfinished)", "1.82 (unfinished)"], "moved_with_spin": false, "rise_in_the_cell's_pressure_from_start_to_top_GPa": 0.02}, "notes_on_the_results": {"doubts": ["The host settled by 0.6 eV around this guest, so its cell is no longer quite the one that other guests met."]}}, {"cell": 1, "doubts": ["Some of these results are doubtful; see the notes after them."], "solution_energy_eV": {"r²SCAN": -0.35, "PBEsol": -0.57, "RPBE": -0.35}, "barrier_eV": {"r²SCAN": 2.31, "PBEsol": 2.51, "RPBE": 2.17}, "top_over_the_element_eV": {"r²SCAN": 1.96, "PBEsol": 1.94, "RPBE": 1.82}, "end_over_start_eV": {"r²SCAN": 1.96, "PBEsol": 2.16, "RPBE": 1.86}, "log10_of_the_hop's_rate_per_s": {"100 °C": {"r²SCAN": -18.3, "PBEsol": -20.9, "RPBE": -16.4, "spread": 4.5}, "400 °C": {"r²SCAN": -4.1, "PBEsol": -5.6, "RPBE": -3.1, "spread": 2.5}}, "host_settled_by_eV": {"r²SCAN": 0.71}, "in_r²SCAN": {"start's_distance_from_the_void_Å": 0.4, "at_the_start": {"neighbours": {"C": {"count": 1, "shortest_Å": 1.72, "mean_Å": 1.72}, "W": {"count": 8, "shortest_Å": 2.32, "mean_Å": 2.56}}, "charge_e": null, "moment_μB": 0.0, "atoms_near": "C 0.52 -0.72 1.48; W -1.73 1.08 -1.09; W 1.17 -2.11 0.04; W -0.16 -1.23 -2.08; W 2.33 0.37 0.96; W 0.87 1.69 -1.78; W -0.36 0.98 2.43; C -1.78 1.81 0.91; W 0.08 2.71 0.55; W -1.33 -1.84 1.60; C 2.05 2.15 -0.01; C 1.15 0.09 -3.08; C 3.10 -1.38 -0.06; W -3.09 -1.13 -1.13; W -3.15 0.38 1.56; C -2.00 -0.57 -2.92"}, "host_atoms_displaced_over_1_Å_at_the_start": {"C": 1}, "rise_in_the_cell's_pressure_on_insertion_GPa": 0.49, "estimated_change_at_a_relaxed_volume_eV": {"solution_energy": -0.01, "barrier": -0.07}, "at_the_top": {"neighbours": {"C": {"count": 1, "shortest_Å": 1.91, "mean_Å": 1.91}, "W": {"count": 6, "shortest_Å": 2.22, "mean_Å": 2.52}}, "charge_e": null, "moment_μB": 0.0, "atoms_near": "C 1.73 0.64 0.49; C -0.49 -1.85 1.10; W 1.56 -1.31 0.89; W -1.42 1.76 0.21; W -0.35 0.59 -2.21; W -1.45 -0.23 2.03; W -2.66 -0.32 -1.04; W 1.29 2.60 0.58; W 2.60 0.82 -1.44; C -3.08 0.59 0.75; W 0.07 -3.28 -0.35; C 1.31 1.68 -2.78; W 2.08 0.64 2.75; C 0.09 -1.10 -3.35; C 2.12 -2.79 -0.46"}, "moving_most_across_the_top": "the guest", "at_the_end": {"neighbours": {"C": {"count": 1, "shortest_Å": 1.71, "mean_Å": 1.71}, "W": {"count": 6, "shortest_Å": 2.19, "mean_Å": 2.41}}, "charge_e": null, "moment_μB": 0.0}, "jump_Å": 2.39, "neighbours_left_behind": 5, "other_atoms_that_moved_over_1_Å": ["C 1.4"], "band": [[0.0, 0.0], [0.1, 0.21], [0.1, 0.56], [0.3, 0.81], [0.5, 1.21], [0.8, 1.71], [1.2, 2.25], [1.7, 2.49], [2.0, 2.32], [2.4, 2.15]], "other_bands'_tops_eV": ["2.87", "2.94", "2.15 (to no well)", "2.78 (unfinished)", "3.58 (unfinished)"], "proposed_paths_that_gave_no_band": 1, "moved_with_spin": false, "rise_in_the_cell's_pressure_from_start_to_top_GPa": 1.64}, "notes_on_the_results": {"doubts": ["The host settled by 0.7 eV around this guest, so its cell is no longer quite the one that other guests met."]}}, {"cell": 2, "solution_energy_eV": {"r²SCAN": -0.67, "PBEsol": -0.8, "RPBE": -0.66}, "barrier_eV": {"r²SCAN": 1.07, "PBEsol": 1.03, "RPBE": 1.1}, "top_over_the_element_eV": {"r²SCAN": 0.4, "PBEsol": 0.23, "RPBE": 0.44}, "end_over_start_eV": {"r²SCAN": 0.87, "PBEsol": 0.77, "RPBE": 0.9}, "log10_of_the_hop's_rate_per_s": {"100 °C": {"r²SCAN": -1.6, "PBEsol": -1.0, "RPBE": -2.0, "spread": 1.0}, "400 °C": {"r²SCAN": 5.1, "PBEsol": 5.4, "RPBE": 4.9, "spread": 0.5}}, "in_r²SCAN": {"start's_distance_from_the_void_Å": 0.2, "at_the_start": {"neighbours": {"C": {"count": 2, "shortest_Å": 1.77, "mean_Å": 1.83}, "W": {"count": 8, "shortest_Å": 2.36, "mean_Å": 2.55}}, "charge_e": null, "moment_μB": 0.0, "atoms_near": "C 1.26 -1.04 0.68; C -0.61 -0.25 -1.77; W 0.78 -1.79 -1.32; W 0.58 2.27 0.50; W -1.72 0.67 1.57; C -1.96 -1.27 0.79; W -1.63 1.49 -1.16; W 2.63 0.25 -0.12; W 0.90 1.29 -2.16; W -0.20 -2.25 1.43; W 1.24 0.06 2.49; W -2.24 -1.54 -2.02; C 1.05 2.12 2.58"}, "host_atoms_displaced_over_1_Å_at_the_start": {}, "rise_in_the_cell's_pressure_on_insertion_GPa": 1.1, "estimated_change_at_a_relaxed_volume_eV": {"solution_energy": -0.02, "barrier": 0.01}, "at_the_top": {"neighbours": {"C": {"count": 2, "shortest_Å": 1.87, "mean_Å": 1.9}, "W": {"count": 6, "shortest_Å": 2.43, "mean_Å": 2.55}}, "charge_e": null, "moment_μB": 0.0, "atoms_near": "C -0.46 0.32 -1.79; C -0.98 -1.21 1.14; W -0.76 0.68 2.20; W -0.51 2.37 -0.21; W -1.31 -1.68 -1.23; W 1.66 -1.80 -0.55; W 1.68 1.20 -1.55; C 2.11 -1.00 1.37; W 1.62 2.10 1.19; W -2.94 -0.57 0.75; W 0.70 -2.25 2.07; W 0.57 -1.08 -3.17; C 0.36 -2.83 -1.89; C -2.53 2.29 -0.60; W 3.51 0.18 0.49; W -2.78 0.89 -2.05"}, "moving_most_across_the_top": "the guest", "at_the_end": {"neighbours": {"C": {"count": 2, "shortest_Å": 1.79, "mean_Å": 1.85}, "W": {"count": 7, "shortest_Å": 2.44, "mean_Å": 2.57}}, "charge_e": null, "moment_μB": 0.0}, "jump_Å": 2.37, "neighbours_left_behind": 6, "other_atoms_that_moved_over_1_Å": ["W 1.8", "C 1.4"], "band": [[0.0, 0.0], [0.1, 0.35], [0.5, 0.45], [1.1], [1.5, 0.81], [1.9, 0.79], [2.4, 0.76]], "other_bands'_tops_eV": ["0.92", "1.17 (unfinished)", "1.28 (unfinished)", "1.83 (unfinished)"], "moved_with_spin": false, "rise_in_the_cell's_pressure_from_start_to_top_GPa": -0.43}}, {"cell": 2, "solution_energy_eV": {"r²SCAN": 0.12, "PBEsol": -0.07, "RPBE": 0.07}, "barrier_eV": {"r²SCAN": 0.67, "PBEsol": 0.72, "RPBE": 0.57}, "top_over_the_element_eV": {"r²SCAN": 0.79, "PBEsol": 0.65, "RPBE": 0.64}, "end_over_start_eV": {"r²SCAN": 0.26, "PBEsol": 0.49, "RPBE": 0.22}, "log10_of_the_hop's_rate_per_s": {"100 °C": {"r²SCAN": 3.9, "PBEsol": 3.2, "RPBE": 5.1, "spread": 1.9}, "400 °C": {"r²SCAN": 8.2, "PBEsol": 7.8, "RPBE": 8.8, "spread": 1.0}}, "in_r²SCAN": {"start's_distance_from_the_void_Å": 0.3, "at_the_start": {"neighbours": {"C": {"count": 1, "shortest_Å": 1.7, "mean_Å": 1.7}, "W": {"count": 7, "shortest_Å": 2.31, "mean_Å": 2.42}}, "charge_e": null, "moment_μB": 0.0, "atoms_near": "C 0.77 1.29 -0.80; W -0.35 -2.15 -0.78; W 0.89 1.55 1.47; W 1.28 -1.34 1.52; W -0.44 0.15 -2.36; W -1.62 -0.03 1.87; W 2.08 -0.41 -1.38; W -1.95 1.52 -0.56; C -0.66 -2.03 1.38; C -1.34 2.11 1.37; C -2.64 0.04 -2.07; W 2.78 2.05 -0.54; C -0.29 -1.81 -3.09"}, "host_atoms_displaced_over_1_Å_at_the_start": {"C": 2}, "rise_in_the_cell's_pressure_on_insertion_GPa": 0.94, "estimated_change_at_a_relaxed_volume_eV": {"solution_energy": -0.01, "barrier": -0.02}, "at_the_top": {"neighbours": {"C": {"count": 1, "shortest_Å": 1.92, "mean_Å": 1.92}, "W": {"count": 7, "shortest_Å": 2.26, "mean_Å": 2.53}}, "charge_e": null, "moment_μB": 0.0, "atoms_near": "C 0.64 -1.21 1.34; W 0.88 -1.89 -0.87; W -0.43 0.69 2.16; W -0.72 2.22 -0.32; W 0.75 0.73 -2.13; C -1.44 0.74 -1.91; W -1.31 -1.92 1.02; C 1.94 1.79 -0.66; W -2.88 0.27 -0.23; W -1.55 -1.40 -2.07; C -2.33 -0.30 1.84; W 2.56 -0.58 1.71; C -0.24 2.81 1.65; W 1.85 2.35 1.33; C 1.21 -1.12 -2.96; W 3.32 0.21 -1.22; C -2.68 2.32 0.35"}, "moving_most_across_the_top": "the guest", "at_the_end": {"neighbours": {"C": {"count": 1, "shortest_Å": 1.93, "mean_Å": 1.93}, "W": {"count": 7, "shortest_Å": 2.31, "mean_Å": 2.41}}, "charge_e": null, "moment_μB": 0.0}, "jump_Å": 2.05, "neighbours_left_behind": 4, "other_atoms_that_moved_over_1_Å": ["C 1.0"], "band": [[0.0, 0.0], [0.2, 0.08], [0.6, 0.11], [1.4, 0.72], [1.9, 0.57], [2.0, 0.59], [2.0, 0.3]], "other_bands'_tops_eV": ["0.73", "0.73", "0.73", "0.73", "2.19 (unfinished)"], "moved_with_spin": false, "rise_in_the_cell's_pressure_from_start_to_top_GPa": 0.64}}, {"cell": 3, "solution_energy_eV": {"r²SCAN": -0.69, "PBEsol": -0.9, "RPBE": -0.71}, "barrier_eV": {"r²SCAN": 1.7, "PBEsol": 1.91, "RPBE": 1.65}, "top_over_the_element_eV": {"r²SCAN": 1.01, "PBEsol": 1.01, "RPBE": 0.94}, "end_over_start_eV": {"r²SCAN": 1.55, "PBEsol": 1.78, "RPBE": 1.56}, "log10_of_the_hop's_rate_per_s": {"100 °C": {"r²SCAN": -10.1, "PBEsol": -12.9, "RPBE": -9.4, "spread": 3.5}, "400 °C": {"r²SCAN": 0.4, "PBEsol": -1.2, "RPBE": 0.8, "spread": 2.0}}, "in_r²SCAN": {"start's_distance_from_the_void_Å": 0.2, "at_the_start": {"neighbours": {"C": {"count": 2, "shortest_Å": 1.82, "mean_Å": 1.87}, "W": {"count": 7, "shortest_Å": 2.5, "mean_Å": 2.63}}, "charge_e": null, "moment_μB": 0.0, "atoms_near": "C 0.97 0.76 1.34; C 0.68 0.48 -1.73; W -2.10 0.52 1.25; W 0.31 -1.61 -1.90; W 2.28 -0.82 0.72; W 0.02 -1.03 2.34; W -1.41 0.93 -2.01; W -1.62 -2.25 0.40; W -0.05 2.62 1.30; C -1.82 2.28 0.24; C -1.75 -2.11 -1.59; W 0.99 2.57 -1.71; W 2.81 0.12 -1.75; W 2.63 2.05 0.68; C -1.57 0.11 3.23"}, "host_atoms_displaced_over_1_Å_at_the_start": {}, "rise_in_the_cell's_pressure_on_insertion_GPa": 0.81, "estimated_change_at_a_relaxed_volume_eV": {"solution_energy": -0.01, "barrier": -0.06}, "at_the_top": {"neighbours": {"C": {"count": 1, "shortest_Å": 1.77, "mean_Å": 1.77}, "W": {"count": 5, "shortest_Å": 2.22, "mean_Å": 2.37}}, "charge_e": null, "moment_μB": 0.0, "atoms_near": "C -0.04 -1.58 -0.79; W -0.24 -1.80 1.28; W 0.04 1.78 -1.39; W 1.83 -0.79 -1.31; W -0.64 1.31 1.94; W -2.35 0.18 -0.97; C 2.17 1.29 -1.16; C -2.56 1.09 1.07; W -0.54 -0.81 -2.88; C -0.31 3.00 0.86; W 1.51 -0.28 2.82; W -2.69 -0.86 1.68; C -2.08 2.07 -1.77; W -1.89 -2.76 -0.94; C 2.44 1.54 1.99; C 0.24 1.16 -3.31"}, "moving_most_across_the_top": "the guest", "at_the_end": {"neighbours": {"C": {"count": 1, "shortest_Å": 1.7, "mean_Å": 1.7}, "W": {"count": 8, "shortest_Å": 2.25, "mean_Å": 2.57}}, "charge_e": null, "moment_μB": 0.0}, "jump_Å": 2.34, "neighbours_left_behind": 5, "other_atoms_that_moved_over_1_Å": [], "band": [[0.0, 0.0], [0.4, 0.38], [0.9, 1.12], [1.4, 1.38], [1.8, 1.58], [2.2, 1.43], [2.3, 1.35]], "other_bands'_tops_eV": ["1.58", "2.60 (unfinished)", "3.14 (unfinished)"], "moved_with_spin": false, "rise_in_the_cell's_pressure_from_start_to_top_GPa": 1.44}}, {"cell": 3, "solution_energy_eV": {"r²SCAN": -0.18, "PBEsol": -0.27, "RPBE": -0.2}, "barrier_eV": {"r²SCAN": 2.02, "PBEsol": 2.01, "RPBE": 1.98}, "top_over_the_element_eV": {"r²SCAN": 1.84, "PBEsol": 1.74, "RPBE": 1.78}, "end_over_start_eV": {"r²SCAN": 1.5, "PBEsol": 1.54, "RPBE": 1.49}, "log10_of_the_hop's_rate_per_s": {"100 °C": {"r²SCAN": -14.4, "PBEsol": -14.2, "RPBE": -13.8, "spread": 0.6}, "400 °C": {"r²SCAN": -2.0, "PBEsol": -1.9, "RPBE": -1.6, "spread": 0.4}}, "in_r²SCAN": {"start's_distance_from_the_void_Å": 0.1, "at_the_start": {"neighbours": {"W": {"count": 8, "shortest_Å": 2.28, "mean_Å": 2.46}}, "charge_e": null, "moment_μB": 0.0, "atoms_near": "W -1.95 -0.80 -0.87; W 2.18 -0.59 0.30; W 1.11 1.93 0.92; C -2.20 -0.07 1.06; W 0.40 -0.56 2.38; W 0.48 -0.75 -2.32; W -0.20 1.91 -1.69; W 0.10 -2.59 -0.06; W -1.75 1.89 0.45; C -0.50 1.56 2.16; C -1.42 0.30 -2.56; C 2.53 -0.67 -1.74; C -0.02 -2.59 2.12; W -2.01 -2.02 1.88; C -2.11 -2.74 -0.10; W 2.49 1.39 -1.99"}, "host_atoms_displaced_over_1_Å_at_the_start": {}, "rise_in_the_cell's_pressure_on_insertion_GPa": 1.25, "estimated_change_at_a_relaxed_volume_eV": {"solution_energy": -0.02, "barrier": -0.01}, "at_the_top": {"neighbours": {"C": {"count": 1, "shortest_Å": 1.9, "mean_Å": 1.9}, "W": {"count": 5, "shortest_Å": 2.23, "mean_Å": 2.29}}, "charge_e": null, "moment_μB": 0.0, "atoms_near": "C 1.22 -1.15 -0.90; W 1.02 -1.61 1.17; W -0.18 1.35 1.80; W -1.54 1.38 -0.93; W -0.76 -1.35 -1.71; W 1.55 0.85 -1.61; W 1.00 3.00 -0.03; C -2.66 -0.37 -1.71; W -0.97 -1.23 2.83; W -2.91 -1.44 0.06; W 2.91 0.96 1.08; W -2.98 1.22 1.29; C 1.63 2.36 2.05; W 3.34 -1.12 -0.53"}, "moving_most_across_the_top": "the guest", "at_the_end": {"neighbours": {"C": {"count": 1, "shortest_Å": 1.89, "mean_Å": 1.89}, "W": {"count": 7, "shortest_Å": 2.19, "mean_Å": 2.39}}, "charge_e": null, "moment_μB": 0.0}, "jump_Å": 2.19, "neighbours_left_behind": 4, "other_atoms_that_moved_over_1_Å": [], "band": [[0.0, 0.0], [0.3, 0.18], [0.6, 0.57], [1.1, 1.33], [1.6, 1.92], [2.0, 1.63], [2.2, 1.46]], "other_bands'_tops_eV": ["1.92", "2.15 (unfinished)", "2.16 (unfinished)", "2.16 (unfinished)", "2.45 (unfinished)"], "moved_with_spin": false, "rise_in_the_cell's_pressure_from_start_to_top_GPa": 0.31}}], "run_times": ["a search for paths on the learned potential PET-MAD-S 1.6 (109 atoms): 2,728 s on 16 vCPUs (Intel Xeon).", "r²SCAN relaxations and elastic bands in our DFT code, for a guest in a void, 17 runs (109 atoms): 25 to 104 s each on one H100.", "searches for saddles and their ends with a learned potential, and not DFT, 8 runs (109 atoms): 50 to 134 s each on one shared H100.", "a search for paths on the learned potential PET-MAD-S 1.6, 3 runs (109 atoms): 1,097 to 2,208 s each on 4 vCPUs (AMD EPYC, Intel Xeon).", "searches for lower electronic states, and single points in r²SCAN, PBEsol and RPBE, in our DFT code, 8 runs (108 to 109 atoms): 28 to 103 s each on one H100.", "r²SCAN relaxation of an element's crystal in our DFT code (2 atoms): 7 s on 8 vCPUs (AMD EPYC).", "PBEsol relaxation of an element's crystal in our DFT code (2 atoms): 6 s on 8 vCPUs (AMD EPYC).", "RPBE relaxation of an element's crystal in our DFT code (2 atoms): 6 s on 8 vCPUs (AMD EPYC).", "searches for lower electronic states, and single points in r²SCAN, PBEsol and RPBE, in our DFT code, 3 runs (108 atoms): 27 to 38 s each on one H200."]}